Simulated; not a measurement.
{"formula": "AgAl5Se8", "space_group": "P-42m", "property": "infrared spectrum", "method": {"name": "r²SCAN+rVV10, from the harmonic vibrations at Γ and the Born charges, with the response to a field in r²SCAN", "program": "dft", "known_error": "In our tests of r²SCAN on 200 measured infrared and Raman lines of 41 crystals, half of the frequencies were within 1.6% and nine in ten within 7%, soft ones worst, but no intensity was compared with a measurement."}, "notes": ["By symmetry, the optical modes are 5A1 + 3B1, seen in Raman spectra alone; 6B2 + 11E, seen in both Raman and infrared spectra; and 3A2, seen in neither.", "Only a few kinds of bond are examined in naming a mode's motion, so it may also stretch others.", "The lines are at their harmonic, transverse frequencies. Stability away from Γ wasn't calculated. Intensities are areas, averaged over directions and for a mole of the formula as it's written. A relative one has the largest as 100, and is null where symmetry forbids the line. Brackets give the direction of the field that is absorbed. Only the main shares of the kinetic energy are given.", "The remaining notes are on the crystal's structure and ground state.", "r²SCAN+rVV10 puts Cu's and Ag's filled d levels too high, so such a compound's gap is typically 0.6 to 1.1 eV too narrow, and can close."], "structure": {"cell": {"a": 5.447, "c": 11.552}, "sites": [["Ag", "1a", 0, 0, 0], ["Al", "1b", 0.5, 0.5, 0.5], ["Al", "4m", 0, 0.5, 0.2562], ["Se", "4n", 0.2362, 0.2362, 0.3885], ["Se", "4n", 0.2689, 0.2689, 0.8611]], "relaxed_in": "r²SCAN+rVV10", "starting_structure": "a calculated one, made by putting other elements into a structure from the Materials Project or the Crystallography Open Database and relaxing it with the learned potential PET-OMat"}, "values": {"infrared_active_lines": 17, "strongest_line_cm-1": 362, "its_intensity_km_per_mol": 1809, "total_intensity_km_per_mol": 4416, "highest_polar_longitudinal_frequency_cm-1": 430, "lines": [{"frequency_cm-1": 41, "symmetry": "E (⊥ c)", "relative_intensity": 0, "raman_active": true, "kinetic_energy": "Se 46%, Ag 46%"}, {"frequency_cm-1": 63, "symmetry": "B2 (∥ c)", "relative_intensity": 0, "raman_active": true, "kinetic_energy": "Ag 57%, Se 41%"}, {"frequency_cm-1": 71, "symmetry": "E (⊥ c)", "relative_intensity": 0, "raman_active": true, "kinetic_energy": "Se 66%, Al 24%"}, {"frequency_cm-1": 84, "symmetry": "A1", "relative_intensity": null, "raman_active": true, "kinetic_energy": "Se 87%"}, {"frequency_cm-1": 95, "symmetry": "E (⊥ c)", "relative_intensity": 0, "raman_active": true, "kinetic_energy": "Se 85%"}, {"frequency_cm-1": 102, "symmetry": "E (⊥ c)", "relative_intensity": 0, "raman_active": true, "kinetic_energy": "Se 83%"}, {"frequency_cm-1": 102, "symmetry": "A2", "relative_intensity": null, "raman_active": false, "kinetic_energy": "Se 75%, Al 25%"}, {"frequency_cm-1": 118, "symmetry": "B1", "relative_intensity": null, "raman_active": true, "kinetic_energy": "Se 72%, Al 28%"}, {"frequency_cm-1": 125, "symmetry": "E (⊥ c)", "relative_intensity": 0, "raman_active": true, "kinetic_energy": "Se 82%, Al 16%"}, {"frequency_cm-1": 132, "symmetry": "B2 (∥ c)", "relative_intensity": 2, "raman_active": true, "kinetic_energy": "Se 87%"}, {"frequency_cm-1": 138, "symmetry": "A1", "relative_intensity": null, "raman_active": true, "kinetic_energy": "Se 100%"}, {"frequency_cm-1": 153, "symmetry": "B2 (∥ c)", "relative_intensity": 0, "raman_active": true, "kinetic_energy": "Se 85%"}, {"frequency_cm-1": 160, "symmetry": "E (⊥ c)", "relative_intensity": 5, "raman_active": true, "kinetic_energy": "Se 74%, Ag 22%"}, {"frequency_cm-1": 178, "symmetry": "A1", "relative_intensity": null, "raman_active": true, "kinetic_energy": "Se 99%"}, {"frequency_cm-1": 188, "symmetry": "B2 (∥ c)", "relative_intensity": 0, "raman_active": true, "kinetic_energy": "Se 82%, Ag 17%"}, {"frequency_cm-1": 195, "symmetry": "A2", "relative_intensity": null, "raman_active": false, "kinetic_energy": "Se 97%"}, {"frequency_cm-1": 205, "symmetry": "A1", "relative_intensity": null, "raman_active": true, "kinetic_energy": "Se 100%"}, {"frequency_cm-1": 207, "symmetry": "B1", "relative_intensity": null, "raman_active": true, "kinetic_energy": "Se 99%"}, {"frequency_cm-1": 274, "symmetry": "E (⊥ c)", "relative_intensity": 57, "raman_active": true, "kinetic_energy": "Al 71%, Se 29%", "motion": "stretches Al–Se"}, {"frequency_cm-1": 306, "symmetry": "E (⊥ c)", "relative_intensity": 6, "raman_active": true, "kinetic_energy": "Al 81%, Se 19%", "motion": "stretches Al–Se"}, {"frequency_cm-1": 329, "symmetry": "A2", "relative_intensity": null, "raman_active": false, "kinetic_energy": "Al 72%, Se 28%", "motion": "stretches Al–Se"}, {"frequency_cm-1": 332, "symmetry": "B1", "relative_intensity": null, "raman_active": true, "kinetic_energy": "Al 71%, Se 29%", "motion": "stretches Al–Se"}, {"frequency_cm-1": 342, "symmetry": "B2 (∥ c)", "relative_intensity": 36, "raman_active": true, "kinetic_energy": "Al 79%, Se 21%", "motion": "stretches Al–Se"}, {"frequency_cm-1": 362, "symmetry": "E (⊥ c)", "relative_intensity": 100, "raman_active": true, "kinetic_energy": "Al 76%, Se 24%", "motion": "stretches Al–Se"}, {"frequency_cm-1": 373, "symmetry": "E (⊥ c)", "relative_intensity": 2, "raman_active": true, "kinetic_energy": "Al 88%", "motion": "stretches Al–Se"}, {"frequency_cm-1": 400, "symmetry": "E (⊥ c)", "relative_intensity": 8, "raman_active": true, "kinetic_energy": "Al 92%", "motion": "stretches Al–Se"}, {"frequency_cm-1": 410, "symmetry": "B2 (∥ c)", "relative_intensity": 26, "raman_active": true, "kinetic_energy": "Al 89%", "motion": "stretches Al–Se"}, {"frequency_cm-1": 429, "symmetry": "A1", "relative_intensity": null, "raman_active": true, "kinetic_energy": "Al 85%, Se 15%", "motion": "stretches Al–Se"}]}, "ground_state": {"method": "r²SCAN+rVV10", "program": "dft", "energy_above_hull_meV_per_atom": 14, "magnetic_order": "none"}, "notes_on_the_results": {"notes": ["The Born charges, as means over directions and each element's atoms, are 1.01 for Ag, 2.48 for Al and −1.68 for Se. A line's dipole needn't follow from the mean Born charges, since their principal values run from 0.84 to 1.34 for Ag and from −2.40 to −0.94 for Se."]}, "run_times": {"this_property": ["r²SCAN+rVV10 finite-difference Γ-point phonons with their ground state (14 atoms, 75 k-points): 98 s on 16 vCPUs (AMD EPYC).", "r²SCAN DFPT permittivity and Born charges with their ground state (14 atoms, 75 k-points, further k-points of its own for the field's response): 28 s on 16 vCPUs (AMD EPYC).", "Together these used 34 vCPU-minutes."]}}